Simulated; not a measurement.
{"formula": "Au3SbS3", "space_group": "P2_1/c", "property": "Mössbauer parameters", "of": {"nucleus": "197Au"}, "method": {"name": "r²SCAN+rVV10", "program": "dft", "known_error": "Those of linear gold(I) were 11 to 38% too small, and those of square-planar gold(III) up to 1.9 mm/s off, most of all where the measured one is near zero."}, "notes": ["Spin–orbit coupling is left out, which can move the gradients at and beside Au and Sb. In our tests it moved some heavy elements' by next to nothing, and Bi's in Bi₂Se₃ by over half.", "The remaining notes are on the crystal's structure and ground state.", "Without spin–orbit coupling, a narrow gap in r²SCAN+rVV10 of a compound of Sb, Te, Hg or Tl can be too wide as well as too narrow.", "With spin–orbit coupling a gap in r²SCAN+rVV10 is usually too narrow, so it needn't be nearer the real one than the gap without."], "caution": "The crystal's structure or ground state is in some doubt; see the notes after the results.", "structure": {"cell": {"a": 6.326, "b": 15.026, "c": 6.969, "beta": 112.1}, "sites": [["Au", "4e", -0.0153, 0.248, 0.3635], ["Au", "4e", 0.05, 0.5894, 0.9045], ["Au", "4e", 0.459, 0.2271, 0.8759], ["Sb", "4e", 0.2827, 0.0329, 0.1637], ["S", "4e", 0.0421, 0.6477, 0.3988], ["S", "4e", 0.3325, 0.08, 0.8256], ["S", "4e", 0.4419, 0.6239, 0.0617]], "relaxed_in": "r²SCAN+rVV10", "starting_structure": "a guess, made by putting other elements into another crystal's structure, and relaxing or resizing it with learned potentials"}, "values": {"sites": {"Au1": {"isomer_shift_mm_per_s": null, "quadrupole_splitting_mm_per_s": -4.34, "Vzz_1e21_V_per_m2": -40.5, "asymmetry": 0.25, "Vzz_axis": "towards a neighbouring S"}, "Au2": {"isomer_shift_mm_per_s": null, "quadrupole_splitting_mm_per_s": -3.68, "Vzz_1e21_V_per_m2": -34.7, "asymmetry": 0.08, "Vzz_axis": "towards a neighbouring S"}, "Au3": {"isomer_shift_mm_per_s": null, "quadrupole_splitting_mm_per_s": -4.49, "Vzz_1e21_V_per_m2": -41.8, "asymmetry": 0.28, "Vzz_axis": "towards a neighbouring S"}}}, "ground_state": {"method": "r²SCAN+rVV10", "program": "dft", "energy_above_hull_meV_per_atom": 40, "magnetic_order": "none"}, "notes_on_the_results": {"notes": ["The parameters are for atoms at rest. Velocities are for the γ ray of 77.3 keV. The splitting has the sign of eQVzz, for the ground level's tabulated quadrupole moment Q of +547 mb (Stone, IAEA, INDC(NDS)-0833, 2021). A site's number counts its element's sites in the structure's order.", "At Au1 the isomer shift comes out as +1.62 mm/s.", "At Au2 the isomer shift comes out as +1.11 mm/s.", "At Au3 the isomer shift comes out as +1.21 mm/s.", "By Löwdin's projections in the DFT code, Au1's d orbitals hold 9.67 electrons, and dxy + dx²−y² − (dxz + dyz)/2 − dz² is +0.22, with z along the axis of Vzz; Au2's d orbitals hold 9.67 electrons, and dxy + dx²−y² − (dxz + dyz)/2 − dz² is +0.21, with z along the axis of Vzz; Au3's d orbitals hold 9.69 electrons, and dxy + dx²−y² − (dxz + dyz)/2 − dz² is +0.22, with z along the axis of Vzz. These counts move charge from anions to cations, so they compare only between sites with like neighbours, and to about 0.03 electron. A positive imbalance makes Vzz more positive, but uneven p orbitals, which aren't counted, often outweigh it.", "The isomer shift is against a source in Pt, from the density at the nucleus by a straight line that is fitted to the measured shifts of 12 sites. It misses those by nearly a fifth of their range, so the shift isn't given as a value.", "The remaining notes are on the crystal's structure and ground state.", "The crystal's strongest bonds, judged by their lengths, formed layers before its relaxation, and now form a three-dimensional network.", "Another structure of this formula, one built by analogy with a form of Ag₃SbS₃, in space group R3c, lies 40 meV per atom below the crystal.", "The ground state's band edges weren't searched for again with spin–orbit coupling, so its gap with that may be too wide."]}, "run_times": {"this_property": ["r²SCAN+rVV10 single point with electric field gradients (28 atoms, 72 k-points): 70 s on 4 vCPUs (Intel Xeon).", "r²SCAN+rVV10 single point (28 atoms, 72 k-points): 49 s on 16 vCPUs (Intel Xeon).", "Together these used 18 vCPU-minutes."]}}